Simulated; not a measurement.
{"formula": "Cs3Ge2Br3Cl4", "space_group": "Imm2", "property": "orbital make-up of the electronic states", "method": {"name": "r²SCAN+rVV10, with Löwdin's projections of the states", "program": "our DFT code", "known_error": "In our tests on 61 crystals, our DFT code and VASP agreed within 0.05 eV on a centre and 1 point on a share nine times in ten, but another choice of orbitals often changes a share by 10 to 60% of itself, and typically moves a centre by 0.1 eV, or by 0.3 for an early metal's d and 0.7 for a metal's p."}, "notes": ["Our DFT code projects the states on free atoms' orbitals, made orthogonal by Löwdin's method, and our own script averages over energy, so counts and shares are approximate.", "A shell's centre is the mean energy of the middle 80% of its filled states, over all its element's atoms, and its marks are the means around their 10% and 90% points. Its count includes its share of the bonds, so a formally empty shell has one too.", "Energies are from the valence-band top, and states are counted down to −17 eV. A shell may have gaps between its marks, so its centre is a mean and needn't be a level. Weight in a distant band can pull a mark far out, and the centre too.", "The shares of the highest filled and the lowest empty state are means over any states that are degenerate with them. Those within 0.3 eV can differ, since a flatter band nearby can outweigh that state.", "The rest of the states lies in shells that aren't named, such as most elements' outer s, or in no orbital, as between the atoms. Most metals' empty p shells aren't projected on, so their neighbours' counts and shares take in part of that weight.", "The empty d shell of Cs isn't projected on, so the other atoms' shares take in part of that weight.", "These states are calculated without spin–orbit coupling, which would split Br 4p and Cs 5p.", "The remaining notes are on the crystal's structure and ground state.", "The gap of a halide in r²SCAN+rVV10 is typically 25 to 35% too narrow, by our tests."], "structure": {"cell": {"a": 5.465, "b": 28.032, "c": 5.35}, "sites": [["Cs", "2a", 0, 0, 0], ["Cs", "4d", 0, 0.184, 0.0038], ["Ge", "4d", 0, 0.3985, 0.0243], ["Br", "2b", 0, 0.5, -0.0006], ["Br", "4d", 0, 0.0974, 0.499], ["Cl", "4d", 0, 0.306, 0.0183], ["Cl", "4d", 0, 0.4005, 0.4664]], "relaxed_in": "r²SCAN+rVV10", "starting_structure": "a calculated one from the Alexandria database"}, "values": {"filled_shells": {"Cs 5p": {"electrons_per_atom": 6.0, "centre_eV": -8.47, "lower_mark_eV": -8.6, "upper_mark_eV": -8.3}, "Ge 4s": {"electrons_per_atom": 1.9, "centre_eV": -6.85, "lower_mark_eV": -11.1, "upper_mark_eV": -1.2}, "Ge 4p": {"electrons_per_atom": 1.7, "centre_eV": null, "lower_mark_eV": null, "upper_mark_eV": -2.3}, "Br 4p": {"electrons_per_atom": 5.5, "centre_eV": -3.02, "lower_mark_eV": -5.2, "upper_mark_eV": -2.0}, "Cl 3p": {"electrons_per_atom": 5.6, "centre_eV": -3.5, "lower_mark_eV": -5.4, "upper_mark_eV": -2.6}}, "shares_within_0.3_eV_of_the_valence_band_top_percent": {"Ge 4s": 33, "Br 4p": 31, "Cl 3p": 22, "Ge 4p": 11, "the rest": 3}, "shares_within_0.3_eV_of_the_conduction_band_bottom_percent": {"Ge 4p": 78, "Cl 3p": 4, "Br 4p": 4, "Ge 4s": 1, "the rest": 14}, "shares_of_the_highest_filled_state_percent": {"Ge 4s": 35, "Br 4p": 34, "Cl 3p": 23, "Ge 4p": 7, "the rest": 2}, "shares_of_the_lowest_empty_state_percent": {"Ge 4p": 81, "Cl 3p": 3, "the rest": 15}}, "ground_state": {"method": "r²SCAN+rVV10", "program": "our DFT code", "energy_above_hull_meV_per_atom": 18, "magnetic_order": "none"}, "notes_on_the_results": {"notes": ["Part of Ge 4p lies far down, among the s bands, which pull its lower mark down to −15.7 eV, and can pull its centre too, which comes out at −5.94 eV, so neither is given as a value.", "The highest energy at which Cs 5p holds most of the states is −8.24 eV, with no empty range between that and the next filled states."]}, "run_times": {"this_property": ["Our DFT code, r²SCAN+rVV10 single point with density of states (12 atoms, 5×5×5 k-mesh, 11×11×11 k-mesh for the density of states): 60 s on 16 vCPUs (AMD EPYC)."]}}